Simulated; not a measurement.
{"formula": "CeMgTcN3", "space_group": "P2_1/m", "property": "Bader charges", "method": {"name": "r²SCAN, with Bader's analysis of the density", "program": "our DFT code", "known_error": "In our tests on over 100 crystals, our DFT code's and VASP's mean charges of an element differed by 0.01 e in the median, and by about 0.3 e at most, in perchlorates, where our DFT code's match a calculation with all the electrons."}, "notes": ["Sites are numbered by element in the order of the structure's list, and are given only where an element's atoms differ by 0.05 e or more.", "A Bader charge is not an oxidation state: in a salt it's usually smaller, and in an alloy it also counts how the atoms share the space.", "Our own script averages the atoms' charges, and gives any maximum of the density on a bond between two like atoms of a non-metal or metalloid to those atoms."], "caution": "The crystal's structure or ground state is in some doubt; see the notes after the results.", "values": {"mean_charges_e": {"Ce": 1.97, "Mg": 1.7, "Tc": 1.11, "N": -1.59}, "charges_of_unlike_sites_e": {"N1": -1.64, "N2": -1.35, "N3": -1.79}, "mean_basin_volumes_Å3": {"Ce": 15.6, "Mg": 5.0, "Tc": 12.8, "N": 13.1}}, "structure": {"cell": {"a": 5.699, "b": 3.162, "c": 8.422, "beta": 106.98}, "sites": [["Ce", "2e", 0.0304, 0.25, 0.2153], ["Mg", "2e", 0.6415, 0.25, 0.4191], ["Tc", "2e", 0.5039, 0.25, 0.876], ["N", "2e", 0.1852, 0.25, 0.6743], ["N", "2e", 0.2546, 0.25, 0.0081], ["N", "2e", 0.6553, 0.25, 0.6723]], "relaxed_in": "r²SCAN", "starting_structure": "a calculated one from the Alexandria database"}, "ground_state": {"method": "r²SCAN", "program": "our DFT code", "energy_above_hull_meV_per_atom": 73, "magnetic_order": "none"}, "notes_on_the_results": {"notes": ["The remaining notes are on the crystal's structure and ground state.", "In r²SCAN, a gap as narrow as this crystal's is often half the real one, or less."]}, "run_times": {"this_property": ["Our DFT code, r²SCAN single point with Bader charges (12 atoms, 280 k-points): 78 s on 4 vCPUs (Intel Xeon)."]}}